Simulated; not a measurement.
{"formula": "Hf2TiFe3", "space_group": "P4/mmm", "property": "relaxed structure and formation energy", "method": {"name": "r²SCAN", "program": "dft", "known_error": "On magnetic metals in our tests, it missed measured formation enthalpies by 0.08 eV per atom and volumes by 2% on average. Its competing phases and elements may have used any of our builds. Put on one zero, their energies agreed within 0.13 meV per atom in nine of ten, but about one magnetic run in fifty ended in another state."}, "notes": ["A learned potential took the relaxation's first steps, and DFT finished it. No distortion of lower symmetry was looked for, except any that an order of spins or orbitals brings, so the crystal may be unstable against one.", "The values with spin–orbit coupling rest on a further run, with no atom moved and the spins started along c. All the others leave it out.", "The hull is built from a list of measured and predicted phases of these elements, in the same method. Most of those were relaxed by a learned potential and then loosely by DFT, which in a few left the potential's cell as it was.", "In our tests the cohesive energies of 22 transition metals missed by 0.4 eV per atom on average, and a compound carries its elements' errors in proportion.", "The states at the Fermi level are averaged over about 0.1 eV.", "A label such as Fe1 counts that element's sites, in the structure's order.", "The formation energy is relative to hcp Hf, ω-Ti (lower in r²SCAN than its usual form) and ferromagnetic bcc Fe.", "Our list of phases has no other structure of this formula, so none was compared.", "r²SCAN puts the magnetic metals Cr, Fe and Co too low in energy beside many of their compounds, so one that has been made can seem unstable, most of all where that element is among its competing phases. In our tests, the formation energies of CoSb, Co₂P, Zr₂Co, HfCo₂, FeGe, FeSi and Cr₃Si lay about 0.1 to 0.2 eV per atom above measured ones, but those of Pt's alloys with Cr or Fe (CrPt₃, FePt, FePt₃ and Fe₃Pt) lay about as far below."], "caution": "Some of these results are doubtful; see the notes after them.", "structure": {"cell": {"a": 3.081, "c": 9.179}, "sites": [["Hf", "2g", 0, 0, 0.3284], ["Ti", "1a", 0, 0, 0], ["Fe", "1d", 0.5, 0.5, 0.5], ["Fe", "2h", 0.5, 0.5, 0.1565]], "relaxed_in": "r²SCAN", "before_relaxation": {"source": "a calculated one from the Alexandria database", "space_group": "P4/mmm", "cell": {"a": 3.075, "c": 9.249}, "sites": [["Hf", "2g", 0, 0, 0.3285], ["Ti", "1a", 0, 0, 0], ["Fe", "1d", 0.5, 0.5, 0.5], ["Fe", "2h", 0.5, 0.5, 0.1554]]}}, "values": {"formation_energy_eV_per_atom": -0.13, "energy_above_hull_meV_per_atom": 74, "cohesive_energy_eV_per_atom": 5.36, "band_gap_eV": 0.0, "states_at_fermi_level_per_eV_per_atom": 0.31, "unenhanced_sommerfeld_coefficient_mJ_per_K2_per_mol_of_atoms": 0.74, "density_g_per_cm3": 10.91, "volume_Å3_per_atom": 14.52, "magnetic_order": "ferrimagnetic", "kind_of_order_is_decided_in_this_method": false, "net_moment_μB_per_formula_unit": 0.22, "formation_energy_with_spin_orbit_eV_per_atom": -0.14, "band_gap_with_spin_orbit_eV": 0.0, "states_at_fermi_level_with_spin_orbit_per_eV_per_atom": 0.31, "dimensions_of_bonding": 3, "is_polar": false, "nearest_neighbours_Å": {"Ti–Fe": 2.61, "Hf–Fe": 2.69}, "neighbours": {"Hf": "8 Fe at 2.69 Å, 1 Ti at 3.01 Å and 5 Hf (4 at 3.08 and 1 at 3.15 Å)", "Ti": "8 Fe at 2.61 Å, 2 Hf at 3.01 Å and 4 Ti at 3.08 Å", "Fe1": "8 Hf at 2.69 Å and 6 Fe (4 at 3.08 and 2 at 3.15 Å)", "Fe2": "4 Ti at 2.61 Å, 4 Hf at 2.69 Å and 6 Fe (1 at 2.87, 4 at 3.08 and 1 at 3.15 Å)"}, "lowest_mixture_of_other_formulas": [{"formula": "HfFe2", "space_group": "Fd-3m", "share_of_atoms": 0.5, "formation_energy_eV_per_atom": -0.256, "structure_is_from": "the Materials Project"}, {"formula": "TiFe", "space_group": "Pm-3m", "share_of_atoms": 0.333, "formation_energy_eV_per_atom": -0.228, "structure_is_from": "the Materials Project"}, {"formula": "Hf", "share_of_atoms": 0.167}], "energy_above_that_mixture_meV_per_atom": 74}, "notes_on_the_results": {"notes": ["Another order lies about as low in the rougher runs, and the net moment is small, so the kind of order isn't decided.", "DFT often gives a metal weak moments that the real one lacks, so this one's may not be real."]}, "run_times": {"relaxation_and_ground_state": ["The learned potential PET-OMat, first guess at the structure, which DFT may not use (6 atoms): 8 s on 4 vCPUs (AMD EPYC).", "r²SCAN single point, 3 runs (6 atoms, spin-polarised): from 35 s (432 k-points, light settings) to 2.5 min (128 k-points) on 4 vCPUs (AMD EPYC), summing to 3.6 min.", "r²SCAN single point (12 atoms, 400 k-points, spin-polarised, light settings): 5.7 min on 32 vCPUs (AMD EPYC).", "r²SCAN relaxation, 7 runs (spin-polarised): from 11 s (6 atoms, 1,014 k-points, 5 steps) to 1.8 min (12 atoms, 512 k-points, 4 steps) on 16 vCPUs (AMD EPYC), summing to 4.9 min.", "r²SCAN relaxation (6 atoms, 432 k-points, 5 steps): 19 s on 4 vCPUs (AMD EPYC).", "r²SCAN single point, 21 runs: from 8 s (6 atoms, 486 k-points, light settings) to 65 s (6 atoms, 1,024 k-points, spin-polarised) on 4 vCPUs (AMD EPYC), summing to 9.8 min.", "r²SCAN single point, 7 runs (12 atoms, spin-polarised): from 17 s (294 k-points, light settings) to 66 s (512 k-points) on 16 vCPUs (AMD EPYC), summing to 3.6 min.", "r²SCAN single point with band energies (6 atoms, 968 k-points, bands at 234 k-points, spin-polarised): 14 s on 16 vCPUs (AMD EPYC).", "r²SCAN single point with density of states (6 atoms, 200 k-points, 1,600-point k-mesh for the density of states, spin-polarised): 25 s on 4 vCPUs (AMD EPYC).", "r²SCAN+SOC single point with density of states (6 atoms, 200 k-points, 1,600-point k-mesh for the density of states): 22 s on 16 vCPUs (AMD EPYC).", "Together these used 6.4 vCPU-hours."]}}